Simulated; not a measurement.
{"molecule": "SiCl3I", "what": "The cross section and rate for the ionisation of trichloroiodosilane by electrons, with its polarisability, in the gas", "formula": "Cl3ISi", "about": "Each species is calculated as one molecule in vacuum, in its lowest form found. Molecules are chosen to fill series, and some have never been made.", "series": ["The ions of MCl3I, in the gas", "The ions of SiIX3, in the gas", "The ions of SiCl3X, in the gas", "The ions of SiClₙI, in the gas", "The ions of SiCl₄₋ₙIₙ, in the gas"], "method": {"structure": "The lowest form found of the neutral, a singlet, from starts that the learned potential OrbMol-v2 proposed. It was relaxed in ωB97X-D3(BJ), in PySCF.", "cross_section": "The binary-encounter-Bethe (BEB) model of Kim and Rudd (Phys. Rev. A 50, 3954), a formula with no fitted constant, on the binding and kinetic energies of Hartree–Fock orbitals from PySCF 2.15.1. Those are in def2-TZVP. The level with the largest share (92%) of the orbital that ωB97X-D3(BJ)'s ion lacks is moved to ωB97M-V's vertical ionisation energy, as is any that lies above that, and the others keep Hartree–Fock's energies, which are often too deep. The rates depend strongly on those levels, so they're rougher than the peak. It's the total over all the ions that a collision gives, but leaves out excitation followed by autoionisation. Orbitals of like energies are listed together. Atoms beyond Ne have that basis uncontracted, and SBKJC core potentials, after Huo and Kim (Chem. Phys. Lett. 319, 576). Ionisation from those cores is left out.", "on_G₀W₀'s_levels": "The same sum, on ωB97X-D3(BJ)'s orbitals in that basis, with their binding energies from PySCF's G₀W₀ (density-fitted, by analytic continuation), and with no level moved. Each estimates a band of the photoelectron spectrum, without spin–orbit coupling, though beyond about 20 eV a real band often breaks up into satellites. Levels that DFT puts deeper than 40 eV only keep DFT's energies, and are marked so. A level's make-up is Löwdin's, in the free atoms' orbitals.", "dipole_and_polarisability": "ωB97M-V without its VV10 term, in PySCF, with all electrons in x2c-TZVPPall and diffuse functions. The polarisability is the electronic part alone, from the dipole in small static fields."}, "checks_against_measurements": ["On 13 measured peak cross sections of main-group molecules (etchants, CO2 and halides of Si, Ga, Ge and Sn), BEB on Hartree–Fock's levels is off by a mean of 1.54 Å² (20.6%), and it misses the limits that were set beforehand (20% in values, 50% in their differences, and 85% of those with the right sign). Its mean signed error is -9.8%, and its largest is 3.71 Å². Its differences between related molecules are 38% off, and 10 of the 11 that are clearly not zero have the right sign. On those 13, BEB on G₀W₀'s levels is off by 22.7%, and misses the limits too. On 7 more (alcohols, oxides of nitrogen and C2H2), which are too few to judge, the two are off by 12.5% and 20.6%, or 16.1% and 19.5% with a rough value for SiMe4.", "The rates, and the cross sections away from the peak, aren't checked.", "On 240 measured photoelectron bands up to 20 eV, of 50 small closed-shell molecules with no metal (matched in order), G₀W₀ is off by a mean of 0.24 eV (1.6%) and at most 1.0 eV, which passes the limit of 3% that was set beforehand. On 58 measured first bands of closed shells, many with heavy atoms, G₀W₀ is off by a mean of 0.15 eV (1.3%) and at most 0.5 eV, which passes the limit of 3% that was set beforehand. Radicals' aren't checked.", "On 16 measured polarisabilities (of hydrides, halides, three metallocenes and OsO4), ωB97M-V is off by a mean of 0.31 Å³ (3.6%), which passes the limit of 6% that was set beforehand, as do its trends. It had no case like this one, so this counts as unchecked."], "vertical_ionisation_energy_eV": {"ωB97M-V": 10.1, "PBE0-D3(BJ)": 10.03, "r²SCAN-D4": 9.9, "B2GP-PLYP-D3(BJ)": 10.12, "CCSD(T)": 10.19}, "Hartree–Fock_orbitals_[binding_eV,kinetic_eV,electrons]": [[10.8, 14.4, 4, "moved to the ionisation energy"], [12.5, 19.9, 2], [12.8, 25.1, 2], [13.3, 23.8, 4], [14.0, 22.5, 4], [15.3, 17.6, 2], [16.1, 21.3, 4], [19.2, 17.3, 2], [25.3, 10.2, 2], [30.4, 14.9, 4], [31.6, 12.2, 2]], "BEB_cross_section_Å²": {"12 eV": 0.736, "15 eV": 2.61, "20 eV": 6.71, "30 eV": 12.0, "50 eV": 15.8, "70 eV": 16.3, "100 eV": 15.4, "200 eV": 11.7, "500 eV": 6.58, "1000 eV": 3.92}, "its_peak": {"eV": 66, "Å²": 16.3}, "BEB_rate_coefficient_for_Maxwellian_electrons_m³_per_s": {"kT = 2 eV": {"value": 4.2e-16, "with_the_methods'_highest_and_lowest_ionisation_energies": [4.1e-16, 4.7e-16]}, "kT = 3 eV": {"value": 3.6e-15, "with_the_methods'_highest_and_lowest_ionisation_energies": [3.5e-15, 3.8e-15]}, "kT = 5 eV": {"value": 2.4e-14, "with_the_methods'_highest_and_lowest_ionisation_energies": [2.3e-14, 2.4e-14]}, "kT = 10 eV": {"value": 1.2e-13, "with_the_methods'_highest_and_lowest_ionisation_energies": [1.2e-13, 1.2e-13]}}, "on_G₀W₀'s_levels": {"G₀W₀_levels_[binding_eV,kinetic_eV,electrons,make-up]": [[10.5, 15.2, 4, "87% I 5p"], [11.9, 21.1, 2, "58% Cl 3p, 37% I 5p"], [12.1, 24.9, 2, "95% Cl 3p"], [12.6, 23.6, 4, "92% Cl 3p"], [13.2, 22.5, 4, "97% Cl 3p"], [14.4, 17.1, 2, "51% Cl 3p, 21% I 5p"], [15.1, 21.2, 4, "76% Cl 3p"], [17.8, 17.1, 2, "50% Cl 3p, 21% Si 3s"], [21.9, 10.4, 2, "78% I 5s"], [25.7, 15.0, 4, "85% Cl 3s"], [26.8, 12.0, 2, "72% Cl 3s, 20% Si 3s"]], "BEB_cross_section_Å²": {"12 eV": 0.534, "15 eV": 2.9, "20 eV": 7.46, "30 eV": 13.3, "50 eV": 17.4, "70 eV": 17.7, "100 eV": 16.7, "200 eV": 12.6, "500 eV": 7.04, "1000 eV": 4.19}, "its_peak": {"eV": 64, "Å²": 17.8}, "BEB_rate_coefficient_for_Maxwellian_electrons_m³_per_s": {"kT = 2 eV": 4.2e-16, "kT = 3 eV": 3.8e-15, "kT = 5 eV": 2.6e-14, "kT = 10 eV": 1.3e-13}, "agreement": "Its first level, at 10.47 eV, is 1% above ωB97M-V's vertical ionisation energy without its spin–orbit shift. Its peak is 9% above that on Hartree–Fock's levels, and its rate at kT = 3 eV is 6% above theirs."}, "in_ωB97M-V": {"dipole_moment_D": 0.43, "mean_polarisability_Å³": 14.6}, "atoms_in_ωB97X-D3(BJ)_Å": "Si 0.000 0.000 0.000; Cl -0.068 -1.848 -0.818; Cl -1.889 0.650 0.315; Cl 0.920 1.256 -1.291; I 1.195 -0.067 2.065", "run_times": ["ωB97X-D3(BJ) relaxations of a neutral species, with its vibrations, and its single points in four functionals and with spin–orbit coupling, and its ions at that structure, its Hartree–Fock orbitals and its dipole in small fields, in PySCF (5 atoms): 257 s on 8 vCPUs (AMD EPYC).", "ωB97X-D3(BJ) single points of a neutral and its cation, with the neutral's Hartree–Fock orbitals and G0W0 levels, in PySCF (5 atoms): 88 s on 4 vCPUs (AMD EPYC)."]}